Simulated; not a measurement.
{"formula": "LiSrCrF6", "space_group": "P312", "property": "band gap", "method": {"name": "HSE06, without phonons or spin–orbit coupling", "program": "dft", "known_error": "In our tests on 44 magnetic insulators of 3d metals, HSE06 missed the measured gap, mostly an edge of absorption, by 0.7 eV on average, and was usually too wide."}, "notes": ["The least direct gap is taken within one spin.", "HSE06's band edges were sought on its k-mesh, at points where the ground state's bands lie at or near their edges, and where its own levels pointed to a narrower gap. So a place that symmetry doesn't fix is usually taken from those bands, and is only rough.", "Excitations within a partly filled d shell can absorb light far below this gap.", "Coordinates of k are in the reciprocal axes of the conventional cell.", "The remaining notes are on the crystal's structure and ground state.", "r²SCAN+U can choose the wrong magnetic order, or give one to a crystal that really has none."], "caution": "The crystal's structure or ground state is in some doubt; see the notes after the results.", "values": {"band_gap_eV": 5.97, "gap_type": "indirect", "valence_top_at": "M", "conduction_bottom_at": "near k = (0.66, −0.31, 0.26)", "least_direct_gap_eV": 6.01, "least_direct_gap_at": "L", "sizes_of_the_largest_moments_within_atomic_spheres_μB": {"Cr": 2.43}}, "structure": {"cell": {"a": 5.153, "c": 5.225}, "sites": [["Li", "1a", 0, 0, 0], ["Sr", "1d", "1/3", "2/3", 0.5], ["Cr", "1e", "2/3", "1/3", 0], ["F", "6l", 0.349, 0.0408, 0.2076]], "relaxed_in": "r²SCAN+U (U = 1 eV on Cr)", "starting_structure": "a calculated one from the Alexandria database"}, "ground_state": {"method": "r²SCAN+U", "program": "dft", "energy_above_hull_meV_per_atom": 0, "band_gap_eV": 4.21, "magnetic_order": "ferromagnetic", "kind_of_order_is_decided_in_this_method": false}, "notes_on_the_results": {"notes": ["Both edges belong to the majority spin.", "The remaining notes are on the crystal's structure and ground state.", "The magnetic order is undecided, since the lowest states are too close to rank with confidence.", "The gap depends on the order: in r²SCAN+U and on the same k-points, another state, with opposed spins and no net moment, has a gap that is 0.09 eV wider."]}, "run_times": {"this_property": ["HSE06 single point with band energies (9 atoms, 4×4×4 k-mesh, bands at 2 k-points, spin-polarised): 33 s on 16 vCPUs (Intel Xeon)."]}}